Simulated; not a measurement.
{"formula": "C2H3O7PU", "space_group": "P2_1/c", "property": "core-level shift in X-ray photoemission", "of": {"line": "P 2p", "reference": "CoP, in space group 62"}, "method": {"name": "r²SCAN without spin–orbit coupling, with a core electron taken out of one atom in a supercell of 112 atoms, and the valence electrons relaxed (ΔSCF). Our own script subtracts the reference crystal's result", "program": "VASP 6.6.1, with our DFT code and pydefect 0.10.1 for a charged supercell's images", "known_error": "In our tests on 16 lines of oxides with a gap, 11 shifts were 0.4 to 1.5 eV above the measured ones, by 1.1 on average, and the others, which were Ti's and those of the narrow-gap Bi₂O₂Se, were up to 0.8 below them."}, "notes": ["The hole leaves the supercell charged. The screening part includes a correction of +0.61 eV for its periodic images, with the electrons' permittivity of 2.7 to 3.1 that our DFT code gives in r²SCAN.", "Where P is bonded to oxygen or fluorine, as here, its line is less sure than usual. In our tests on oxides, a second code's shifts differed from VASP's by 0.3 to 0.5 eV.", "Counted from the valence band's top, as the known error's measurements of such crystals are too, a shift tells as much of that top as of the atom's charge. Counted from the Fermi level, as most spectra are, the line would lie higher by up to that top's real distance from the conduction band. The top is r²SCAN's, whose error differs between kinds of state, so a small shift between two crystals with unlike tops may be the functional's.", "The f states of U are treated as ordinary bands, without spin–orbit coupling or a correction for their correlation. If they lie at the valence band's top, the energy, which is counted from there, is less sure than usual.", "A positive shift is a higher binding energy than the reference's. The initial-state part is from the level's depth in the ground state, and the screening part is positive where the hole is screened less well than in the reference. Satellites, vibrations and surfaces are left out.", "The level's depth is from the crystal's own cell, and the screening part from two runs of the supercell with the same settings, with the hole and without. There the hole's atom is a species of its own, and the others may have softer PAW files.", "The reference was calculated at its measured structure.", "The remaining notes are on the crystal's structure and ground state.", "Where empty 5f levels set the gap, that in r²SCAN+rVV10 can be far narrower than a hybrid functional's, and we haven't tested it against measurement.", "With spin–orbit coupling a gap in r²SCAN+rVV10 is usually too narrow, so it needn't be nearer the real one than the gap without."], "caution": "The crystal's structure or ground state is in some doubt; see the notes after the results.", "values": {"binding_energy_from_the_valence_band_top_eV": 130.81, "binding_energy_shift_eV": 1.31, "initial_state_part_eV": -1.23, "screening_part_eV": 2.54, "counted_from": "the valence band's top", "reference_counted_from": "the Fermi level"}, "structure": {"cell": {"a": 6.679, "b": 7.118, "c": 13.97, "beta": 103.78}, "sites": [["U", "4e", 0.1452, 0.1681, 0.2375], ["H", "4e", 0.1077, 0.6228, 0.0441], ["H", "4e", 0.3433, 0.4967, 0.0683], ["H", "4e", 0.5007, 0.6293, 0.4422], ["C", "4e", 0.2717, 0.6294, 0.0812], ["C", "4e", 0.3658, 0.7084, 0.539], ["P", "4e", 0.2924, 0.6674, 0.2105], ["O", "4e", 0.0535, 0.2036, 0.1092], ["O", "4e", 0.1552, 0.6651, 0.7247], ["O", "4e", 0.1877, 0.5017, 0.2508], ["O", "4e", 0.2258, 0.1392, 0.3668], ["O", "4e", 0.379, 0.5533, 0.5787], ["O", "4e", 0.4301, 0.7547, 0.9599], ["O", "4e", 0.4846, 0.1957, 0.2362]], "relaxed_in": "r²SCAN+rVV10", "starting_structure": "a measured one from the Crystallography Open Database"}, "ground_state": {"method": "r²SCAN+rVV10", "program": "our DFT code", "energy_above_hull_meV_per_atom": 128, "magnetic_order": "none"}, "notes_on_the_results": {"notes": ["The remaining notes are on the crystal's structure and ground state.", "The ground state's band edges weren't searched for again with spin–orbit coupling, so its gap with that may be too wide."]}, "run_times": {"this_property": ["Our DFT code, r²SCAN DFPT permittivity and Born charges with their ground state (56 atoms, 36 k-points, 144-point k-mesh for the field's response in a reduced basis): 7.7 min on 16 vCPUs (AMD EPYC).", "pydefect, image-charge correction: 2 s on 4 vCPUs (AMD EPYC).", "Its runs, timed or not, include those on its reference."]}}